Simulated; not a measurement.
{"formula": "ErSi2", "space_group": "I4_1/amd", "property": "plasma frequency and Fermi velocity", "method": {"name": "r²SCAN", "program": "Our DFT code and BoltzTraP2 26.3.1", "known_error": "In our tests on 28 metals, its plasma frequencies missed the measured ones by 13% in the median and were mostly too high, most of all in the magnets Fe and FeSn, at 1.7 and 2.6 times the measured."}, "notes": ["BoltzTraP2 interpolated the bands from 1066 irreducible k-points. The sums over the Fermi surface are at 300 K, without spin–orbit coupling. The plasma frequency is Drude's, unscreened. All electrons are taken to have one mean free path λ, which isn't calculated. Correlations that make electrons heavier are left out.", "The remaining notes are on the crystal's structure and ground state.", "Er is calculated as trivalent, with its 4f electrons held in the core, so their moment and levels are left out. Its PAW file is pslibrary's, regenerated with an added f projector that was set by agreement with VASP."], "values": {"plasma_frequency_eV": 5.31, "rms_fermi_velocity_1e5_m_per_s": 7.63, "resistivity_times_mean_free_path_1e-16_ohm_m2": 13.9, "lowest_plasma_frequency_eV": 4.52, "highest_plasma_frequency_eV": 6.62, "resistivity_times_mean_free_path_along_best_axis_1e-16_ohm_m2": 9.7, "resistivity_times_mean_free_path_along_worst_axis_1e-16_ohm_m2": 17.7}, "structure": {"origin_choice": 2, "cell": {"a": 3.883, "c": 14.868}, "sites": [["Er", "4a", 0, 0.75, 0.125], ["Si", "8e", 0, 0.25, 0.294]], "relaxed_in": "r²SCAN", "starting_structure": "a calculated one from the Alexandria database"}, "ground_state": {"method": "r²SCAN", "program": "our DFT code", "energy_above_hull_meV_per_atom": 96, "magnetic_order_without_4f_moments": "none"}, "notes_on_the_results": {"notes": ["The plasma frequency is 4.52 eV in the ab plane and 6.62 along c, with a root mean square of 5.31. On their own k-mesh, these sums have 0.35 states per eV and atom at the Fermi level.", "The resistivity times λ is 17.7 × 10⁻¹⁶ Ω m² in the ab plane and 9.70 along c, with a harmonic mean of 13.9."]}, "run_times": {"this_property": ["Our DFT code, r²SCAN single point with band energies, 2 runs (6 atoms, 400 k-points): 9 s (bands at 87 k-points) and 12 s (bands at 161 k-points) on 4 vCPUs (AMD EPYC).", "Our DFT code, r²SCAN single point with band energies, 5 runs (6 atoms, 400 k-points): from 8 s (bands at 320 k-points) to 15 s (bands at 525 k-points) on 16 vCPUs (AMD EPYC), summing to 51 s.", "BoltzTraP2, band interpolation and Boltzmann transport, 4 runs (6 atoms, 4 bands): from 9 s (87 irreducible k-points) to 13 s (1,066 irreducible k-points) on 4 vCPUs (Intel Xeon), summing to 41 s.", "Together these used 18 vCPU-minutes."]}}